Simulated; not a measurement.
{"formula": "La2PtCu2", "space_group": "C2/m", "property": "relaxed structure and formation energy", "method": {"name": "r²SCAN", "program": "our DFT code", "known_error": "On alloys and other crystals with few anions or none in our tests, it missed measured formation enthalpies by 0.05 eV per atom and volumes by 1.5% on average. Its competing phases and elements may have used any of our builds. Put on one zero, their energies agreed within 0.13 meV per atom in nine of ten, but about one magnetic run in fifty ended in another state."}, "notes": ["A learned potential took the relaxation's first steps, and DFT finished it. No distortion of lower symmetry was looked for, except any that an order of spins or orbitals brings, so the crystal may be unstable against one.", "The values with spin–orbit coupling rest on a further run, with no atom moved. All the others leave it out. In our tests on six compounds, our DFT code and VASP differed by 0.01 eV per atom on average in the coupling's effect on the formation energy.", "The hull is built from a list of measured and predicted phases of these elements, in the same method. Most of those were relaxed by a learned potential and then loosely by DFT, which in a few left the potential's cell as it was.", "In our tests the cohesive energies of 22 transition metals missed by 0.4 eV per atom on average, and a compound carries its elements' errors in proportion.", "The states at the Fermi level are averaged over about 0.1 eV.", "A label such as La1 counts that element's sites, in the structure's order.", "The formation energy is relative to double hcp La, fcc Pt and fcc Cu.", "Our list of phases has no other structure of this formula, so none was compared."], "structure": {"cell": {"a": 10.782, "b": 4.178, "c": 11.597, "beta": 117.2}, "sites": [["La", "4i", 0.0583, 0, 0.3617], ["La", "4i", 0.1998, 0, 0.1149], ["Pt", "4i", 0.2665, 0, 0.6862], ["Cu", "4i", 0.3791, 0, 0.4215], ["Cu", "4i", 0.488, 0, 0.1073]], "relaxed_in": "r²SCAN", "before_relaxation": {"source": "a calculated one from the Alexandria database", "space_group": "C2/m", "cell": {"a": 10.85, "b": 4.192, "c": 11.592, "beta": 116.87}, "sites": [["La", "4i", 0.0572, 0, 0.3614], ["La", "4i", 0.1996, 0, 0.1155], ["Pt", "4i", 0.2689, 0, 0.6869], ["Cu", "4i", 0.3784, 0, 0.4218], ["Cu", "4i", 0.4853, 0, 0.1076]]}}, "values": {"formation_energy_eV_per_atom": -0.573, "energy_above_hull_meV_per_atom": 53, "cohesive_energy_eV_per_atom": 4.84, "band_gap_eV": 0.0, "states_at_fermi_level_per_eV_per_atom": 0.58, "unenhanced_sommerfeld_coefficient_mJ_per_K2_per_mol_of_atoms": 1.38, "density_g_per_cm3": 8.58, "volume_Å3_per_atom": 23.23, "magnetic_order": "none", "formation_energy_with_spin_orbit_eV_per_atom": -0.563, "band_gap_with_spin_orbit_eV": 0.0, "states_at_fermi_level_with_spin_orbit_per_eV_per_atom": 0.58, "dimensions_of_bonding": 3, "is_polar": false, "nearest_neighbours_Å": {"Cu–Cu": 2.4, "Pt–Cu": 2.57, "La–Pt": 3.01}, "neighbours": {"La1": "4 Pt (2 at 3.03, 1 at 3.29 and 1 at 3.39 Å), 7 Cu at 3.10 to 3.41 Å and 2 La at 3.81 and 3.94 Å", "La2": "2 Pt at 3.01 Å, 6 Cu at 3.07 to 3.21 Å and 4 La (1 at 3.81, 1 at 3.89 and 2 at 3.91 Å)", "Pt": "3 Cu (2 at 2.57 and 1 at 2.64 Å) and 6 La at 3.01 to 3.39 Å", "Cu1": "1 Cu at 2.40 Å, 2 Pt at 2.57 Å and 6 La at 3.10 to 3.20 Å", "Cu2": "1 Cu at 2.62 Å, 1 Pt at 2.64 Å (Cu–Cu–Pt 112°) and 7 La at 3.07 to 3.41 Å"}, "lowest_mixture_of_other_formulas": [{"formula": "LaCu2", "space_group": "P6/mmm", "share_of_atoms": 0.6, "formation_energy_eV_per_atom": -0.195, "structure_is_from": "the Materials Project"}, {"formula": "LaPt", "space_group": "Cmcm", "share_of_atoms": 0.4, "formation_energy_eV_per_atom": -1.273, "structure_is_from": "the Materials Project"}], "energy_above_that_mixture_meV_per_atom": 53}, "notes_on_the_results": {"notes": ["No lower state came from starting with parallel or opposed spins."]}, "run_times": {"relaxation_and_ground_state": ["The learned potential PET-MAD, first guess at the structure, which DFT may not use (10 atoms): 15 s on 4 vCPUs (AMD EPYC).", "Our DFT code, r²SCAN single point, 3 runs (10 atoms): from 11 s (144 k-points, light settings) to 23 s (48 k-points, spin-polarised) on 4 vCPUs (AMD EPYC), summing to 51 s.", "Our DFT code, r²SCAN single point, 9 runs: from 11 s (10 atoms, 144 k-points, spin-polarised, light settings) to 43 s (20 atoms, 72 k-points, spin-polarised, light settings) on 16 vCPUs (AMD EPYC), summing to 3.1 min.", "Our DFT code, r²SCAN relaxation (10 atoms, 200 k-points, 7 steps): 23 s on 16 vCPUs (AMD EPYC).", "Our DFT code, r²SCAN single point with band energies (10 atoms, 240 k-points, bands at 283 k-points): 24 s on 16 vCPUs (AMD EPYC).", "Our DFT code, r²SCAN single point with density of states (10 atoms, 100 k-points, 800-point k-mesh for the density of states): 19 s on 16 vCPUs (AMD EPYC).", "Our DFT code, r²SCAN+SOC single point with density of states (10 atoms, 100 k-points, 800-point k-mesh for the density of states): 60 s on 16 vCPUs (AMD EPYC).", "Together these used 87 vCPU-minutes."]}}